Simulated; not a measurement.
{"formula": "SrCaGaAl", "space_group": "Amm2", "property": "relaxed structure and formation energy", "method": {"name": "r²SCAN", "program": "dft", "known_error": "On alloys and other crystals with few anions or none in our tests, it missed measured formation enthalpies by 0.05 eV per atom and volumes by 1.5% on average. Its competing phases and elements may have used any of our builds. Put on one zero, their energies agreed within 0.13 meV per atom in nine of ten, but about one magnetic run in fifty ended in another state."}, "notes": ["A learned potential took the relaxation's first steps, and DFT finished it. No distortion of lower symmetry was looked for, except any that an order of spins or orbitals brings, so the crystal may be unstable against one.", "The hull is built from a list of measured and predicted phases of these elements, in the same method. Most of those were relaxed by a learned potential and then loosely by DFT, which in a few left the potential's cell as it was.", "The states at the Fermi level are averaged over about 0.1 eV.", "The formation energy is relative to fcc Sr (ferromagnetic in r²SCAN, unlike the real metal; the moments lower that metal by about 8 meV per Sr atom), fcc Ca, α-Ga and fcc Al.", "Our list of phases has no other structure of this formula, so none was compared."], "structure": {"cell": {"a": 4.388, "b": 4.672, "c": 11.759}, "sites": [["Sr", "2a", 0, 0, 0], ["Ca", "2b", 0.5, 0, 0.2821], ["Ga", "2b", 0.5, 0, 0.5898], ["Al", "2a", 0, 0, 0.7054]], "relaxed_in": "r²SCAN", "before_relaxation": {"source": "a calculated one from the Alexandria database", "space_group": "Amm2", "cell": {"a": 4.479, "b": 4.344, "c": 12.216}, "sites": [["Sr", "2a", 0, 0, 0], ["Ca", "2b", 0.5, 0, 0.2908], ["Ga", "2b", 0.5, 0, 0.5931], ["Al", "2a", 0, 0, 0.7136]]}}, "values": {"formation_energy_eV_per_atom": -0.366, "energy_above_hull_meV_per_atom": 41, "cohesive_energy_eV_per_atom": 2.94, "band_gap_eV": 0.0, "states_at_fermi_level_per_eV_per_atom": 0.61, "unenhanced_sommerfeld_coefficient_mJ_per_K2_per_mol_of_atoms": 1.45, "density_g_per_cm3": 3.09, "volume_Å3_per_atom": 30.13, "magnetic_order": "none", "dimensions_of_bonding": 3, "is_polar": true, "nearest_neighbours_Å": {"Ga–Al": 2.58, "Ca–Ga": 3.25, "Sr–Al": 3.36}, "neighbours": {"Sr": "3 Al (2 at 3.36 and 1 at 3.46 Å), 4 Ga at 3.37 Å and 6 Ca (2 at 3.98 and 4 at 4.10 Å)", "Ca": "3 Ga (2 at 3.25 and 1 at 3.62 Å), 4 Al at 3.33 Å and 6 Sr (2 at 3.98 and 4 at 4.10 Å)", "Ga": "2 Al at 2.58 Å (116° apart), 3 Ca (2 at 3.25 and 1 at 3.62 Å) and 4 Sr at 3.37 Å", "Al": "2 Ga at 2.58 Å (116° apart), 4 Ca at 3.33 Å and 3 Sr (2 at 3.36 and 1 at 3.46 Å)"}, "lowest_mixture_of_other_formulas": [{"formula": "Sr8Ga7", "space_group": "P2_13", "share_of_atoms": 0.426, "formation_energy_eV_per_atom": -0.481, "structure_is_from": "the Materials Project"}, {"formula": "CaAl2", "space_group": "Fd-3m", "share_of_atoms": 0.289, "formation_energy_eV_per_atom": -0.363, "structure_is_from": "the Materials Project"}, {"formula": "Ca28Ga11", "space_group": "Imm2", "share_of_atoms": 0.182, "formation_energy_eV_per_atom": -0.362, "structure_is_from": "the Materials Project"}, {"formula": "Sr2Ca2Al5", "space_group": "P6_3/mmc", "share_of_atoms": 0.103, "formation_energy_eV_per_atom": -0.304, "structure_is_from": "our own calculations"}], "energy_above_that_mixture_meV_per_atom": 41}, "notes_on_the_results": {"notes": ["No moments survive from a start with parallel spins."]}, "run_times": {"relaxation_and_ground_state": ["The learned potential PET-MAD, first guess at the structure, which DFT may not use (4 atoms): 12 s on 4 vCPUs (Intel Xeon).", "r²SCAN single point, 3 runs (4 atoms): from 9 s (256 k-points, light settings) to 16 s (72 k-points, spin-polarised) on 4 vCPUs (AMD EPYC), summing to 38 s.", "r²SCAN relaxation (4 atoms, 336 k-points, 6 steps): 23 s on 4 vCPUs (AMD EPYC).", "r²SCAN relaxation (4 atoms, 1,760 k-points, 4 steps): 10 s on 16 vCPUs (AMD EPYC).", "r²SCAN single point with band energies (4 atoms, 420 k-points, bands at 268 k-points): 20 s on 4 vCPUs (AMD EPYC).", "Together these used 8.9 vCPU-minutes."]}}